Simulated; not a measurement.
{"formula": "MnSiO3", "space_group": "P-1", "property": "surface energy and band edges", "of": {"face": "(1 0 0)", "termination": "half a plane of O, with O at 1.03 Å, half a plane of Si at 1.58 Å, O at 1.67 Å, O at 1.91 Å, O at 2.30 Å, Si at 2.48 Å, MnO at 2.61 Å, SiO at 2.90 Å, O at 3.01 Å, half a plane of O at 3.16 Å and Si at 3.26 Å beneath it as cut"}, "method": {"name": "r²SCAN+U (U = 1.7 eV on Mn) on a slab", "program": "dft"}, "notes": ["The cut isn't flat, but goes round some atoms.", "The cut breaks 16.0 Mn–O (2.09 to 2.40 Å) bonds per nm², besides 4.6 Mn–O (2.66 to 2.92 Å) contacts, for the two new faces together.", "With a U, the d or f electrons at a face may have several states, and no other was sought.", "The slab is bare and stoichiometric. A learned potential (PET-OMat) chose its cut and starting positions, from which r²SCAN+U relaxed it, with its middle held.", "The remaining notes are on the crystal's structure and ground state.", "In our tests on oxides of divalent Mn or Ni, the gap in r²SCAN with a U was mostly too narrow, by up to 1.8 eV.", "r²SCAN+U can choose the wrong magnetic order, or give one to a crystal that really has none."], "caution": "Some of these results are doubtful; see the notes after them.", "structure": {"cell": {"a": 6.706, "b": 7.642, "c": 11.86, "alpha": 105.6, "beta": 92.3, "gamma": 94.4}, "sites": [["Mn", "2i", 0.0285, 0.1229, 0.1467], ["Mn", "2i", 0.1296, 0.316, 0.4455], ["Mn", "2i", 0.1851, 0.5089, 0.7292], ["Mn", "2i", 0.2004, 0.6986, 0.0278], ["Mn", "2i", 0.3464, 0.9657, 0.2925], ["Si", "2i", 0.1507, 0.076, 0.6538], ["Si", "2i", 0.2456, 0.2545, 0.9091], ["Si", "2i", 0.2989, 0.5486, 0.2662], ["Si", "2i", 0.3628, 0.7404, 0.5335], ["Si", "2i", 0.4967, 0.2237, 0.1226], ["O", "2i", 0.0426, 0.0441, 0.3187], ["O", "2i", 0.0587, 0.1544, 0.9587], ["O", "2i", 0.1063, 0.2515, 0.6107], ["O", "2i", 0.11, 0.4053, 0.2689], ["O", "2i", 0.1858, 0.4511, 0.9032], ["O", "2i", 0.1954, 0.5995, 0.5658], ["O", "2i", 0.2603, 0.6961, 0.1951], ["O", "2i", 0.2664, 0.7982, 0.8704], ["O", "2i", 0.2824, 0.9449, 0.5589], ["O", "2i", 0.2984, 0.1398, 0.7765], ["O", "2i", 0.339, 0.0696, 0.1435], ["O", "2i", 0.3897, 0.6762, 0.3932], ["O", "2i", 0.4196, 0.23, 0.3997], ["O", "2i", 0.4481, 0.2587, 0.9927], ["O", "2i", 0.484, 0.4265, 0.2161]], "relaxed_in": "r²SCAN+U (U = 1.7 eV on Mn)", "starting_structure": "a measured one from the Crystallography Open Database", "slab": {"atoms": 100, "thickness_A": 13.3, "surface_cell": {"a": 7.64, "b": 11.86, "gamma": 105.6}}}, "values": {"surface_energy_J_per_m2": null, "ionisation_energy_eV": null, "electron_affinity_eV": null}, "ground_state": {"method": "r²SCAN+U", "program": "dft", "energy_above_hull_meV_per_atom": 0, "magnetic_order": "ferrimagnetic", "kind_of_order_is_decided_in_this_method": false}, "notes_on_the_results": {"notes": ["More than 3.5 Å below the face, neighbouring atoms move 0.7 Å against each other as the slab relaxes, so it may no longer be a piece of this crystal. So its figures are unreliable, and none is given as a value.", "The remaining notes are on the crystal's structure and ground state.", "The magnetic order is undecided, since the lowest states are too close to rank with confidence.", "The gap depends on the order: in r²SCAN+U and on the same k-points, another state, with opposed spins and no net moment, has a gap that is 0.08 eV wider."], "on_the_method": {"known_error": "None applies, since it gives no value."}}, "run_times": {"this_property": ["The learned potential PET-OMat, first guess at the structure, which DFT may not use (50 atoms): 29 s on 4 vCPUs (AMD EPYC).", "The learned potential PET-OMat, screening and relaxations of candidate slabs, 6 runs: from 9 s (at most 96 atoms) to 32 min (at most 200 atoms, 13 faces) on 16 vCPUs, summing to 51 min.", "r²SCAN+U relaxation in a fixed cell, 5 runs (spin-polarised, cell with vacuum): from 1.9 min (100 atoms, 6 k-points, 5 steps) to 12 min (250 atoms, 4 k-points, 6 steps) on 16 vCPUs (AMD EPYC), summing to 29 min.", "r²SCAN+U single point, 9 runs (spin-polarised): from 34 s (100 atoms, 2 k-points, cell with vacuum) to 9.7 min (250 atoms, 6 k-points, cell with vacuum) on 16 vCPUs, summing to 23 min.", "r²SCAN+U single point (50 atoms, 30 k-points, spin-polarised): 2.8 min on 4 vCPUs (Intel Xeon Platinum 8488C).", "r²SCAN+U single point with band energies, 4 runs (spin-polarised): from 26 s (50 atoms, 12 k-points, bands at 1 k-point) to 24 min (250 atoms, 6 k-points, bands at 14 k-points, cell with vacuum) on 16 vCPUs (AMD EPYC), summing to 35 min.", "HSE06 single point with band energies (50 atoms, 12 k-points, bands at 3 k-points, spin-polarised): 1.8 min on 32 vCPUs (AMD EPYC).", "HSE06 single point, 2 runs (2 k-points, spin-polarised, cell with vacuum): 38 min (100 atoms) and 2.6 h (150 atoms) on 32 vCPUs (AMD EPYC).", "Together these used 141 vCPU-hours.", "These runs were for 3 cuts of its faces together."]}}